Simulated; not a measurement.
{"formula": "Ba6AsP2", "space_group": "C2/m", "property": "Bader charges", "method": {"name": "r²SCAN+rVV10, with Bader's analysis of the density", "program": "our DFT code", "known_error": "In our tests on over 100 crystals, our DFT code's and VASP's mean charges of an element differed by 0.01 e in the median, and by about 0.3 e at most, in perchlorates, where our DFT code's match a calculation with all the electrons."}, "notes": ["A Bader charge is not an oxidation state: in a salt it's usually smaller, and in an alloy it also counts how the atoms share the space.", "Our own script averages the atoms' charges, and gives any maximum of the density on a bond between two like atoms of a non-metal or metalloid to those atoms."], "caution": "Some of these results are doubtful; see the notes after them.", "values": {"mean_charges_e": null}, "structure": {"cell": {"a": 20.663, "b": 4.704, "c": 9.394, "beta": 104.21}, "sites": [["Ba", "4i", 0.1611, 0, 0.1055], ["Ba", "4i", 0.1749, 0, 0.5693], ["Ba", "4i", 0.4918, 0, 0.7605], ["As", "2a", 0, 0, 0], ["P", "4i", 0.3334, 0, 0.6624]], "relaxed_in": "r²SCAN+rVV10", "starting_structure": "a calculated one from the Alexandria database"}, "ground_state": {"method": "r²SCAN+rVV10", "program": "our DFT code", "energy_above_hull_meV_per_atom": 30, "magnetic_order": "ferromagnetic"}, "notes_on_the_results": {"notes": ["A run for this analysis departs from the ground state's: a moment differs by 1.95 μB. So one of the two isn't converged, or they are in different states. For that reason its figures, which follow, don't count as the crystal's values.", "Bader charges, in e, as each element's mean: Ba +1.11, As −1.89 and P −1.91.", "The density has maxima away from the nuclei, whose 0.98 electrons per formula unit belong to no atom.", "The atoms' regions have mean volumes, in Å³, of: Ba 43.1, As 49.3 and P 45.4. They leave out 10% of the cell, where the density is under 0.001 electrons per bohr³ or belongs to no atom.", "The remaining notes are on the crystal's structure and ground state.", "DFT often gives a metal weak moments that the real one lacks, so this one's may not be real.", "A distortion to a lower symmetry shifts atoms by up to 0.06 Å, which is averaged out in the structure that is given.", "The ground state's bands, in r²SCAN+rVV10, touch or overlap only slightly, and that functional can close a real gap."]}, "run_times": {"this_property": ["Our DFT code, r²SCAN+rVV10 single point with Bader charges (9 atoms, 240 k-points, spin-polarised): 12 min on 16 vCPUs (AMD EPYC)."]}}